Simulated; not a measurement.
{"formula": "C6H12MnN8O4", "space_group": "P-1", "property": "Bader charges", "method": {"name": "r²SCAN+rVV10, with Bader's analysis of the density", "program": "our DFT code", "known_error": "In our tests on over 100 crystals, our DFT code's and VASP's mean charges of an element differed by 0.01 e in the median, and by about 0.3 e at most, in perchlorates, where our DFT code's match a calculation with all the electrons."}, "notes": ["Sites are numbered by element in the order of the structure's list, and are given only where an element's atoms differ by 0.05 e or more.", "A Bader charge is not an oxidation state: in a salt it's usually smaller, and in an alloy it also counts how the atoms share the space.", "Our own script averages the atoms' charges, and gives any maximum of the density on a bond between two like atoms of a non-metal or metalloid to those atoms.", "The remaining notes are on the crystal's structure and ground state.", "r²SCAN makes azides too stable beside N₂. So an azide can seem stable though the real one would release energy by giving off N₂.", "Without a U, the gap in r²SCAN+rVV10 of a compound with moments on an open d shell can be several times too narrow.", "r²SCAN+rVV10 can choose the wrong magnetic order, or give one to a crystal that really has none."], "caution": "The crystal's structure or ground state is in some doubt; see the notes after the results.", "structure": {"cell": {"a": 5.418, "b": 8.188, "c": 7.5, "alpha": 62.84, "beta": 88.95, "gamma": 87.11}, "sites": [["Mn", "1a", 0, 0, 0], ["C", "2i", 0.1612, 0.5067, 0.3516], ["C", "2i", 0.212, 0.3966, 0.5508], ["C", "2i", 0.3227, 0.5142, 0.1875], ["O", "2i", 0.1075, 0.2774, 0.8844], ["O", "2i", 0.2807, 0.9152, 0.2263], ["N", "2i", 0.0543, 0.388, 0.697], ["N", "2i", 0.1647, 0.7962, 0.6227], ["N", "2i", 0.2099, 0.8784, 0.7086], ["N", "2i", 0.2562, 0.9608, 0.7983], ["H", "2i", 0.3828, 0.6537, 0.0966], ["H", "2i", 0.2322, 0.8823, 0.3655], ["H", "2i", 0.2205, 0.4749, 0.0896], ["H", "2i", 0.3778, 0.3088, 0.602], ["H", "2i", 0.4413, -0.0262, 0.2049], ["H", "2i", 0.4841, 0.421, 0.2489]], "relaxed_in": "r²SCAN+rVV10", "starting_structure": "a measured one from the Crystallography Open Database"}, "values": {"mean_charges_e": {"Mn": 1.62, "C": 0.32, "O": -0.97, "N": -0.37, "H": 0.27}, "charges_of_unlike_sites_e": {"C1": 0.49, "C2": 0.47, "C3": -0.01, "O1": -0.66, "O2": -1.28, "N1": -0.7, "N2": -0.18, "N3": -0.21, "N4": -0.39, "H1": 0.09, "H2": 0.63, "H3": 0.08, "H4": 0.16, "H5": 0.63, "H6": 0.06}, "mean_basin_volumes_Å3": {"Mn": 9.5, "C": 9.0, "O": 16.2, "N": 13.0, "H": 4.5}}, "ground_state": {"method": "r²SCAN+rVV10", "program": "our DFT code", "energy_above_hull_meV_per_atom": 356, "magnetic_order": "antiferromagnetic"}, "notes_on_the_results": {"notes": ["The basins leave out 3% of the cell, where the density is under 0.001 electrons per bohr³.", "The remaining notes are on the crystal's structure and ground state.", "The crystal's relaxation moved far from the starting structure.", "Its volume ends 5% smaller than in the measured structure from which it began. The calculation leaves out thermal and zero-point expansion."]}, "run_times": {"this_property": ["Our DFT code, r²SCAN+rVV10 single point with Bader charges (62 atoms, 80 k-points, spin-polarised): 2.0 min on 16 vCPUs (AMD EPYC)."]}}